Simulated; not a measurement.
{"series": "Guests put into the same voids of amorphous Ta₃₉Al₁₄N₄₇, in which only the guest changes", "guest": "Ag", "host": "amorphous Ta₃₉Al₁₄N₄₇", "what": "One extra Ag atom, put in turn into each cell's roomiest void and the roomiest that lies 4.5 Å or more from that, and the lowest way that was found out of the place in which it comes to rest. That can be the site of a host atom, which it has pushed away. These are single hops, often uphill or with neighbours moving too, and not a path across the film.", "method": "Plane-wave PAW DFT in our DFT code, in neutral cells at the host's own lattice, with a Gaussian smearing of 0.1 eV and no vibrational terms. r²SCAN relaxed the atoms to about 0.025 eV/Å, and ran climbing-image elastic bands to 0.06, at the one k-point (¼, ¼, ¼) and without the program's default test that a top has only one unstable direction. Its energies are single points with a search for lower electronic states, on a shifted 2×2×2 mesh, with a smooth cutoff centred on 510 eV, and are extrapolated to no smearing. PBEsol and RPBE have the same structures, scaled to the host's volume in that functional, with no relaxation or search of their own, so a very low barrier can come out negative. They start from r²SCAN's state, or for a foreign guest from V to Ni afresh, with a moment on it.", "search": "The learned potential PET-MAD-S 1.6 let the guest fall, up to six times, to any lower state that it found within 2 Å or behind a barrier under 0.3 eV. It then pulled it in up to 16 directions until it rested in a well 2 Å or more away, and relaxed up to six of those paths. r²SCAN ran up to four of the lowest. From r²SCAN's start, another learned potential then made bands to up to 32 points around the guest, and r²SCAN ran up to three of the lowest. Where r²SCAN met a lower start, both searches proposed again from there, for up to six rounds in all. r²SCAN's lowest band from the last start that moves the guest 1.8 Å or more is given, with any that ends in a well preferred. In 2 of the voids a like guest's result pointed to a much lower path or site, so its path, or its whole structure with this guest in its place, was tried too, with more rounds from any lower start. ", "definitions": "The solution energy is the cell's with the guest, less the host's and that of an atom of the guest's element. Where the host relaxed to a lower state once the guest was taken out, that state is the reference (host_settled_by_eV). The barrier is the path's top over its start, and the top over the element is the sum of those two. Any settling of the glass along the path counts in its top and end. An element's reference is its crystal, relaxed in each functional: face-centred cubic Ag. A rate is (kT/h) exp(−barrier/kT), with that prefactor assumed, for a guest that is already at the start. It ignores the hop back, and so is no rate of diffusion. Neighbours lie within 0.45 Å of the sum of the two covalent radii. Charges and volumes are Bader's, and are null where the program warned of unstable basins at or beside the guest, and for Be, whose charges proved erratic. Moments are Hirshfeld's, and in a host that is otherwise no magnet a small one on the cell alone may be an artefact. atoms_near lists those within 3.6 Å of the guest, by their x, y and z from it in Å. band is at the one k-point, and gives each image's distance of the guest from its start in Å, and its energy in eV. Of the other bands, an unfinished one was usually stopped as too high, so its top is no saddle, and one to no well ends under 0.05 eV below its top. band's_warnings are the program's own codes. estimated_change_at_a_relaxed_volume_eV comes from the pressures and the bulk modulus, and isn't included in any value.", "lab_check": "This missed its check. It rests on three loose measurements of Cu's activation energy, with a mark of 25% on average. The last probably includes the energy of solution, and our mean top over the element is 58% under it. We found no value that we could use for amorphous Ta–N, Ta–Si–N, Ti–Si–N, W–N or a carbide. In 32 scored cases in metallic glasses the same barrier was on average 53% off, and too low in all. So these single hops' barriers and rates shouldn't be taken for those of long-range diffusion. No solution energy was checked.", "known_errors": "Sites differ, so in nitrides and carbides a case's mean solution energy has a standard error of about 0.24 eV (34% of its typical size), and its mean barrier one of 0.23 eV (18%). In other hosts those are 0.16 eV (26%) and 0.18 eV (16%). A missed path leaves a barrier too high, and a missed site leaves a solution energy too high and usually its barrier too low. A settling of the glass that no run exposed counts as binding, and leaves a solution energy too low. The later rounds of the search lowered the first round's top by over 0.1 eV in 161 of 791 voids. In 5% of hops the motion across the top is chiefly the host's, so the barrier of the guest's own step may differ. In 15 cases, a search twice as hard from another seed moved 90 solution energies by a mean of 0.24 eV (31% of their mean size): 22 down and 14 up by over 0.1 eV, and at worst by 2.0. It moved 88 barriers by a mean of 0.29 eV (22% of their mean size): 22 down and 24 up by over 0.1 eV, and at worst by 2.5. It moved those 15 cases' mean barriers by a mean of 0.16 eV (12% of their mean size). Going from the one k-point to the mesh moved 1309 barriers of voids and vacancies by a mean of 0.05 eV (5% of their mean size), and a 3×3×3 mesh then moved 16 voids' barriers by a mean of 0.02 eV (1% of their mean size). VASP's r²SCAN, on the same structures, differed from 23 barriers by a mean of 0.005 eV (0.5% of their mean size). The test of a top's order left 13 voids' barriers unchanged, 12 of them in metallic glasses. Three more, in trial cells of nitrides, gave no comparison, as the repeat found a lower start. No larger cell was tried.", "the_host": {"cells": "3 periodic cells with no surface, chosen from four or five for a low energy and no strong Bragg peak, though so small a cell can be partly ordered or demixed. Learned potentials quenched them from the melt (NEP89, under 1 GPa, at about 500 and 600 K/ps; PET-MAD-S 1.6 at about 200 K/ps), with springs to keep hot anions from pairing. The learned PET-MAD-S 1.6 annealed each briefly and kept whichever of 430 or more local disturbances, swaps of unlike atoms among them, lowered it, and r²SCAN relaxed it to about zero stress. Such a glass can still settle further, and a deposited film can be more porous, less pure or crystalline.", "atoms_in_a_cell": {"Al": 16, "N": 52, "Ta": 44}, "in_r²SCAN_without_spin": {"density_g_cm3": 11.05, "one_cell's_rough_bulk_modulus_GPa": 220, "states_at_the_Fermi_level_per_eV_and_atom": 0.23}}, "over_the_voids": {"solution_energy_eV": {"count": 6, "r²SCAN's_range": [1.31, 3.68], "r²SCAN's_standard_error": 0.36, "methods'_agreement_beyond_0.05_eV": {"on_each_member's_sign": {"agree": 6, "disagree": 0}, "on_each_pair's_order": {"agree": 15, "disagree": 0}}}, "barrier_eV": {"count": 6, "r²SCAN's_range": [0.68, 1.85], "r²SCAN's_standard_error": 0.17, "methods'_agreement_beyond_0.05_eV": {"on_each_member's_sign": {"agree": 6, "disagree": 0}, "on_each_pair's_order": {"agree": 12, "disagree": 1, "too_close_to_tell": 2}}}, "top_over_the_element_eV": {"count": 6, "r²SCAN's_range": [2.73, 4.36], "r²SCAN's_standard_error": 0.27, "methods'_agreement_beyond_0.05_eV": {"on_each_member's_sign": {"agree": 6, "disagree": 0}, "on_each_pair's_order": {"agree": 14, "disagree": 1}}}}, "voids": [{"cell": 1, "solution_energy_eV": {"r²SCAN": 3.02, "PBEsol": 2.43, "RPBE": 2.95}, "barrier_eV": {"PBEsol": 1.1, "RPBE": 0.87}, "top_over_the_element_eV": {"PBEsol": 3.54, "RPBE": 3.82}, "end_over_start_eV": {"PBEsol": 0.15, "RPBE": 0.32}, "log10_of_the_hop's_rate_per_s": {"100 °C": {"r²SCAN": -1.9, "PBEsol": -2.0, "RPBE": 1.1, "spread": 3.1}, "400 °C": {"r²SCAN": 5.0, "PBEsol": 4.9, "RPBE": 6.6, "spread": 1.7}}, "in_r²SCAN": {"start's_distance_from_the_void_Å": 1.0, "at_the_start": {"neighbours": {"Al": {"count": 2, "shortest_Å": 2.49, "mean_Å": 2.78}, "N": {"count": 2, "shortest_Å": 2.34, "mean_Å": 2.35}, "Ta": {"count": 7, "shortest_Å": 2.73, "mean_Å": 3.04}}, "charge_e": -0.56, "volume_Å³": 19.3, "moment_μB": 0.0}, "host_atoms_displaced_over_1_Å_at_the_start": {"N": 1}, "rise_in_the_cell's_pressure_on_insertion_GPa": 1.36, "estimated_change_at_a_relaxed_volume_eV": {"solution_energy": -0.03, "barrier": -0.09}, "at_the_top": {"neighbours": {"Al": {"count": 2, "shortest_Å": 2.32, "mean_Å": 2.52}, "N": {"count": 2, "shortest_Å": 2.32, "mean_Å": 2.34}, "Ta": {"count": 4, "shortest_Å": 2.54, "mean_Å": 2.86}}, "charge_e": null, "moment_μB": 0.0}, "moving_most_across_the_top": "the guest", "at_the_end": {"neighbours": {"Al": {"count": 3, "shortest_Å": 2.43, "mean_Å": 2.56}, "N": {"count": 2, "shortest_Å": 2.21, "mean_Å": 2.4}, "Ta": {"count": 5, "shortest_Å": 2.72, "mean_Å": 3.0}}, "charge_e": null, "moment_μB": 0.0}, "jump_Å": 2.55, "neighbours_left_behind": 8, "other_atoms_that_moved_over_1_Å": ["Al 1.9", "N 1.4"], "band": [[0.0, 0.0], [0.2, 0.18], [0.2, 0.27], [0.5, 1.01], [0.9], [1.8, 0.96], [2.5, 0.53]], "band's_warnings": ["neb_end_point"], "other_bands'_tops_eV": ["2.36", "2.59 (unfinished)", "2.76 (unfinished)", "2.91 (unfinished)", "3.41 (unfinished)"], "moved_with_spin": false, "rise_in_the_cell's_pressure_from_start_to_top_GPa": 1.3}}, {"cell": 1, "doubts": ["Some of these results are doubtful; see the notes after them."], "solution_energy_eV": {"r²SCAN": 3.68, "PBEsol": 3.22, "RPBE": 3.62}, "barrier_eV": {"r²SCAN": 0.68, "PBEsol": 0.56}, "top_over_the_element_eV": {"r²SCAN": 4.36, "PBEsol": 3.78, "RPBE": 4.03}, "end_over_start_eV": {"r²SCAN": 0.18, "PBEsol": 0.13, "RPBE": -0.08}, "log10_of_the_hop's_rate_per_s": {"100 °C": {"r²SCAN": 3.7, "PBEsol": 5.4, "RPBE": 7.3, "spread": 3.6}, "400 °C": {"r²SCAN": 8.0, "PBEsol": 9.0, "RPBE": 10.1, "spread": 2.1}}, "in_r²SCAN": {"start's_distance_from_the_void_Å": 0.2, "at_the_start": {"neighbours": {"Al": {"count": 4, "shortest_Å": 2.46, "mean_Å": 2.73}, "N": {"count": 4, "shortest_Å": 2.2, "mean_Å": 2.31}, "Ta": {"count": 4, "shortest_Å": 2.6, "mean_Å": 2.96}}, "charge_e": 0.17, "volume_Å³": 15.2, "moment_μB": 0.0}, "host_atoms_displaced_over_1_Å_at_the_start": {}, "rise_in_the_cell's_pressure_on_insertion_GPa": 1.8, "estimated_change_at_a_relaxed_volume_eV": {"solution_energy": -0.05, "barrier": -0.03}, "at_the_top": {"neighbours": {"Al": {"count": 5, "shortest_Å": 2.54, "mean_Å": 2.78}, "N": {"count": 4, "shortest_Å": 2.31, "mean_Å": 2.34}, "Ta": {"count": 2, "shortest_Å": 2.74, "mean_Å": 2.76}}, "charge_e": 0.16, "volume_Å³": 15.6, "moment_μB": 0.0}, "moving_most_across_the_top": "N, 2.8 Å from the guest", "at_the_end": {"neighbours": {"Al": {"count": 5, "shortest_Å": 2.58, "mean_Å": 2.78}, "N": {"count": 2, "shortest_Å": 2.28, "mean_Å": 2.32}, "Ta": {"count": 3, "shortest_Å": 2.68, "mean_Å": 2.99}}, "charge_e": -0.15, "volume_Å³": 17.5, "moment_μB": 0.0}, "jump_Å": 2.61, "neighbours_left_behind": 8, "other_atoms_that_moved_over_1_Å": ["N 1.4"], "band": [[0.0, 0.0], [0.7, 0.23], [1.3, 0.47], [1.6, 0.43], [1.8, 0.35], [1.9, 0.63], [2.0, 0.33], [2.0, 0.42], [2.1, 0.46], [2.5, 0.23], [2.6, 0.08]], "other_bands'_tops_eV": ["0.71", "1.41 (unfinished)", "1.86 (unfinished)"], "moved_with_spin": false, "rise_in_the_cell's_pressure_from_start_to_top_GPa": 0.42}, "notes_on_the_results": {"doubts": ["The motion across the top is chiefly that of other atoms, so the barrier of the hopping atom's own step may differ."]}}, {"cell": 2, "doubts": ["Some of these results are doubtful; see the notes after them."], "solution_energy_eV": {"r²SCAN": 1.31, "PBEsol": 0.94, "RPBE": 1.21}, "barrier_eV": {"r²SCAN": 1.61, "PBEsol": 1.51, "RPBE": 1.38}, "top_over_the_element_eV": {"r²SCAN": 2.91, "PBEsol": 2.45, "RPBE": 2.59}, "end_over_start_eV": {"r²SCAN": 1.48, "PBEsol": 1.35, "RPBE": 1.21}, "log10_of_the_hop's_rate_per_s": {"100 °C": {"r²SCAN": -8.8, "PBEsol": -7.4, "RPBE": -5.7, "spread": 3.1}, "400 °C": {"r²SCAN": 1.1, "PBEsol": 1.9, "RPBE": 2.8, "spread": 1.7}}, "in_r²SCAN": {"start's_distance_from_the_void_Å": 1.3, "at_the_start": {"neighbours": {"Al": {"count": 2, "shortest_Å": 2.95, "mean_Å": 3.01}, "N": {"count": 1, "shortest_Å": 2.37, "mean_Å": 2.37}, "Ta": {"count": 6, "shortest_Å": 2.66, "mean_Å": 3.02}}, "charge_e": -0.28, "volume_Å³": 19.6, "moment_μB": 0.0}, "host_atoms_displaced_over_1_Å_at_the_start": {"N": 1}, "rise_in_the_cell's_pressure_on_insertion_GPa": 1.92, "estimated_change_at_a_relaxed_volume_eV": {"solution_energy": -0.04, "barrier": -0.04}, "at_the_top": {"neighbours": {"Al": {"count": 1, "shortest_Å": 3.07, "mean_Å": 3.07}, "N": {"count": 1, "shortest_Å": 2.34, "mean_Å": 2.34}, "Ta": {"count": 5, "shortest_Å": 2.66, "mean_Å": 2.94}}, "charge_e": -0.28, "volume_Å³": 20.6, "moment_μB": 0.0}, "moving_most_across_the_top": "N, 4.0 Å from the guest", "at_the_end": {"neighbours": {"Al": {"count": 1, "shortest_Å": 2.86, "mean_Å": 2.86}, "N": {"count": 2, "shortest_Å": 2.4, "mean_Å": 2.45}, "Ta": {"count": 7, "shortest_Å": 2.57, "mean_Å": 3.03}}, "charge_e": -0.46, "volume_Å³": 21.2, "moment_μB": 0.0}, "jump_Å": 2.17, "neighbours_left_behind": 5, "other_atoms_that_moved_over_1_Å": ["N 2.3"], "band": [[0.0, 0.0], [0.1, 0.46], [0.1, 1.55], [0.1, 1.08], [0.1, 0.65], [0.3, 0.83], [0.6, 0.94], [1.9, 1.24], [2.1, 1.33], [2.2, 1.35]], "band's_warnings": ["neb_end_point"], "other_bands'_tops_eV": ["6.85 (unfinished)", "7.65 (unfinished)"], "moved_with_spin": false, "rise_in_the_cell's_pressure_from_start_to_top_GPa": 0.63}, "notes_on_the_results": {"doubts": ["The motion across the top is chiefly that of other atoms, so the barrier of the hopping atom's own step may differ."]}}, {"cell": 2, "solution_energy_eV": {"r²SCAN": 2.41, "PBEsol": 2.13, "RPBE": 2.42}, "barrier_eV": {"PBEsol": 1.06, "RPBE": 1.03}, "top_over_the_element_eV": {"r²SCAN": 3.5, "PBEsol": 3.19, "RPBE": 3.45}, "end_over_start_eV": {"r²SCAN": 0.84, "PBEsol": 0.76, "RPBE": 0.84}, "log10_of_the_hop's_rate_per_s": {"100 °C": {"r²SCAN": -1.9, "PBEsol": -1.4, "RPBE": -1.0, "spread": 0.9}, "400 °C": {"r²SCAN": 5.0, "PBEsol": 5.2, "RPBE": 5.4, "spread": 0.4}}, "in_r²SCAN": {"start's_distance_from_the_void_Å": 2.6, "at_the_start": {"neighbours": {"Al": {"count": 2, "shortest_Å": 2.57, "mean_Å": 2.72}, "N": {"count": 4, "shortest_Å": 2.22, "mean_Å": 2.43}, "Ta": {"count": 6, "shortest_Å": 2.74, "mean_Å": 2.93}}, "charge_e": null, "moment_μB": 0.0}, "host_atoms_displaced_over_1_Å_at_the_start": {}, "rise_in_the_cell's_pressure_on_insertion_GPa": 1.48, "estimated_change_at_a_relaxed_volume_eV": {"solution_energy": -0.02, "barrier": 0.0}, "at_the_top": {"neighbours": {"Al": {"count": 2, "shortest_Å": 2.47, "mean_Å": 2.48}, "N": {"count": 3, "shortest_Å": 2.27, "mean_Å": 2.31}, "Ta": {"count": 3, "shortest_Å": 2.6, "mean_Å": 3.02}}, "charge_e": null, "moment_μB": 0.0}, "moving_most_across_the_top": "the guest", "at_the_end": {"neighbours": {"Al": {"count": 3, "shortest_Å": 2.63, "mean_Å": 2.7}, "N": {"count": 6, "shortest_Å": 2.39, "mean_Å": 2.49}, "Ta": {"count": 5, "shortest_Å": 2.64, "mean_Å": 3.1}}, "charge_e": 0.34, "volume_Å³": 15.1, "moment_μB": 0.0}, "jump_Å": 2.5, "neighbours_left_behind": 7, "other_atoms_that_moved_over_1_Å": [], "band": [[0.0, 0.0], [0.4, 0.3], [1.0, 0.9], [1.6, 1.07], [1.8, 1.04], [2.2, 0.87], [2.5, 0.81]], "other_bands'_tops_eV": ["1.07", "1.07", "1.96", "1.36 (unfinished)"], "moved_with_spin": false, "rise_in_the_cell's_pressure_from_start_to_top_GPa": 0.0}}, {"cell": 3, "solution_energy_eV": {"r²SCAN": 2.13, "PBEsol": 1.68, "RPBE": 2.15}, "barrier_eV": {"r²SCAN": 1.85, "PBEsol": 1.7, "RPBE": 1.46}, "top_over_the_element_eV": {"r²SCAN": 3.98, "PBEsol": 3.38, "RPBE": 3.61}, "end_over_start_eV": {"r²SCAN": 1.64, "PBEsol": 1.54, "RPBE": 1.34}, "log10_of_the_hop's_rate_per_s": {"100 °C": {"r²SCAN": -12.1, "PBEsol": -10.1, "RPBE": -6.8, "spread": 5.3}, "400 °C": {"r²SCAN": -0.7, "PBEsol": 0.4, "RPBE": 2.2, "spread": 2.9}}, "in_r²SCAN": {"start's_distance_from_the_void_Å": 0.7, "at_the_start": {"neighbours": {"Al": {"count": 1, "shortest_Å": 2.42, "mean_Å": 2.42}, "N": {"count": 1, "shortest_Å": 2.48, "mean_Å": 2.48}, "Ta": {"count": 9, "shortest_Å": 2.7, "mean_Å": 3.17}}, "charge_e": -0.55, "volume_Å³": 20.0, "moment_μB": 0.0}, "host_atoms_displaced_over_1_Å_at_the_start": {"N": 1}, "rise_in_the_cell's_pressure_on_insertion_GPa": 1.68, "estimated_change_at_a_relaxed_volume_eV": {"solution_energy": -0.05, "barrier": -0.19}, "at_the_top": {"neighbours": {"Al": {"count": 1, "shortest_Å": 2.28, "mean_Å": 2.28}, "Ta": {"count": 8, "shortest_Å": 2.5, "mean_Å": 2.91}}, "charge_e": -1.47, "volume_Å³": 22.7, "moment_μB": 0.0}, "moving_most_across_the_top": "Al, 2.3 Å from the guest", "at_the_end": {"neighbours": {"Al": {"count": 1, "shortest_Å": 2.3, "mean_Å": 2.3}, "Ta": {"count": 7, "shortest_Å": 2.48, "mean_Å": 2.82}}, "charge_e": -1.48, "volume_Å³": 22.5, "moment_μB": 0.0}, "jump_Å": 2.41, "neighbours_left_behind": 7, "other_atoms_that_moved_over_1_Å": [], "band": [[0.0, 0.0], [0.2, 0.57], [0.2, 0.97], [0.5, 0.96], [1.3, 1.41], [2.0, 1.76], [2.3, 1.97], [2.4, 1.8], [2.4, 1.76]], "other_bands'_tops_eV": ["2.26", "2.44 (unfinished)", "2.77 (unfinished)", "3.21 (unfinished)"], "moved_with_spin": false, "rise_in_the_cell's_pressure_from_start_to_top_GPa": 1.89}}, {"cell": 3, "solution_energy_eV": {"r²SCAN": 1.65, "PBEsol": 1.63, "RPBE": 1.6}, "barrier_eV": {"r²SCAN": 1.08, "PBEsol": 1.0, "RPBE": 0.94}, "top_over_the_element_eV": {"r²SCAN": 2.73, "PBEsol": 2.62, "RPBE": 2.54}, "end_over_start_eV": {"r²SCAN": 0.81, "PBEsol": 0.75, "RPBE": 0.79}, "log10_of_the_hop's_rate_per_s": {"100 °C": {"r²SCAN": -1.7, "PBEsol": -0.5, "RPBE": 0.3, "spread": 2.0}, "400 °C": {"r²SCAN": 5.0, "PBEsol": 5.7, "RPBE": 6.1, "spread": 1.1}}, "in_r²SCAN": {"start's_distance_from_the_void_Å": 2.1, "at_the_start": {"neighbours": {"Al": {"count": 3, "shortest_Å": 2.4, "mean_Å": 2.48}, "N": {"count": 1, "shortest_Å": 2.22, "mean_Å": 2.22}, "Ta": {"count": 5, "shortest_Å": 2.74, "mean_Å": 2.9}}, "charge_e": null, "moment_μB": 0.0, "atoms_near": "N 0.47 -0.69 2.06; Al -0.49 2.20 -0.83; Al -0.25 -1.54 -1.90; Al 1.64 -1.98 -0.24; Ta -1.24 -1.94 1.49; Ta 1.27 0.49 -2.48; Ta -0.48 1.05 2.60; Ta 2.48 0.05 1.54; N -2.08 1.61 -1.56; N -2.12 1.68 1.53; Ta -3.11 0.57 0.11; N 1.06 2.47 -1.85; N 1.58 1.81 2.33; N -3.00 -1.40 0.57"}, "host_atoms_displaced_over_1_Å_at_the_start": {"Al": 1, "N": 1}, "rise_in_the_cell's_pressure_on_insertion_GPa": 2.87, "estimated_change_at_a_relaxed_volume_eV": {"solution_energy": -0.16, "barrier": 0.01}, "at_the_top": {"neighbours": {"Al": {"count": 1, "shortest_Å": 2.84, "mean_Å": 2.84}, "N": {"count": 2, "shortest_Å": 2.36, "mean_Å": 2.45}, "Ta": {"count": 5, "shortest_Å": 2.73, "mean_Å": 3.06}}, "charge_e": null, "moment_μB": 0.0}, "moving_most_across_the_top": "the guest", "at_the_end": {"neighbours": {"Al": {"count": 1, "shortest_Å": 2.89, "mean_Å": 2.89}, "N": {"count": 2, "shortest_Å": 2.31, "mean_Å": 2.35}, "Ta": {"count": 7, "shortest_Å": 2.71, "mean_Å": 3.02}}, "charge_e": -0.19, "volume_Å³": 18.5, "moment_μB": 0.0}, "jump_Å": 2.04, "neighbours_left_behind": 5, "other_atoms_that_moved_over_1_Å": ["N 1.7", "Al 1.1"], "band": [[0.0, 0.0], [0.1, 0.34], [0.2, 0.86], [0.2, 0.77], [0.3, 0.99], [0.6, 0.96], [1.7, 1.07], [2.0, 0.95]], "other_bands'_tops_eV": ["1.92 (unfinished)", "3.49 (unfinished)", "3.54 (unfinished)", "3.97 (unfinished)"], "moved_with_spin": false, "rise_in_the_cell's_pressure_from_start_to_top_GPa": -0.05}}], "run_times": ["a search for paths on the learned potential PET-MAD-S 1.6 (113 atoms): 2,481 s on 16 vCPUs (Intel Xeon).", "r²SCAN relaxations and elastic bands in our DFT code, for a guest in a void, 21 runs (113 atoms): 32 to 120 s each on one H100.", "searches for saddles and their ends with a learned potential, and not DFT, 10 runs (113 atoms): 33 to 183 s each on one shared H100.", "searches for lower electronic states, and single points in r²SCAN, PBEsol and RPBE, in our DFT code, 6 runs (113 atoms): 104 to 131 s each on one H100.", "a search for paths on the learned potential PET-MAD-S 1.6, 3 runs (113 atoms): 1,602 to 2,854 s each on 4 vCPUs (AMD EPYC, Intel Xeon).", "r²SCAN relaxation of an element's crystal in our DFT code (1 atoms): 8 s on 8 vCPUs (AMD EPYC).", "PBEsol relaxation of an element's crystal in our DFT code (1 atoms): 6 s on 8 vCPUs (AMD EPYC).", "RPBE relaxation of an element's crystal in our DFT code (1 atoms): 7 s on 8 vCPUs (AMD EPYC).", "searches for lower electronic states, and single points in r²SCAN, PBEsol and RPBE, in our DFT code, 3 runs (112 atoms): 40 to 44 s each on one H200."]}